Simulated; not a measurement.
{"formula": "La2InSb4", "space_group": "P-4m2", "property": "plasma frequency and Fermi velocity", "method": {"name": "r²SCAN+rVV10", "program": "The DFT code and BoltzTraP2 26.3.1", "known_error": "In our tests on 28 metals, its plasma frequencies missed the measured ones by 13% in the median and were mostly too high, most of all in the magnets Fe and FeSn, at 1.7 and 2.6 times the measured."}, "notes": ["BoltzTraP2 interpolated the bands from 252 irreducible k-points. The sums over the Fermi surface are at 300 K, without spin–orbit coupling. The plasma frequency is Drude's, unscreened. All electrons are taken to have one mean free path λ, which isn't calculated. Correlations that make electrons heavier are left out."], "values": {"plasma_frequency_eV": 3.98, "rms_fermi_velocity_1e5_m_per_s": 8.38, "resistivity_times_mean_free_path_1e-16_ohm_m2": 29.5, "lowest_plasma_frequency_eV": 1.55, "highest_plasma_frequency_eV": 4.75, "resistivity_times_mean_free_path_along_best_axis_1e-16_ohm_m2": 21.5, "resistivity_times_mean_free_path_along_worst_axis_1e-16_ohm_m2": 114}, "structure": {"cell": {"a": 4.411, "c": 11.042}, "sites": [["La", "2g", 0, 0.5, 0.2736], ["In", "1a", 0, 0, 0], ["Sb", "1c", 0.5, 0.5, 0.5], ["Sb", "1d", 0, 0, 0.5], ["Sb", "2g", 0, 0.5, 0.8321]], "relaxed_in": "r²SCAN+rVV10", "starting_structure": "a calculated one, made by putting other elements into a structure from the Materials Project or the Crystallography Open Database and relaxing it with the learned potential PET-OMat"}, "ground_state": {"method": "r²SCAN+rVV10", "program": "dft", "energy_above_hull_meV_per_atom": 18, "magnetic_order": "none"}, "notes_on_the_results": {"notes": ["The plasma frequency is 4.75 eV in the ab plane and 1.55 along c, with a root mean square of 3.98. On their own k-mesh, these sums have 0.27 states per eV and atom at the Fermi level.", "The resistivity times λ is 21.5 × 10⁻¹⁶ Ω m² in the ab plane and 114 along c, with a harmonic mean of 29.5."]}, "run_times": {"this_property": ["r²SCAN+rVV10 single point with band energies (7 atoms, 200 k-points, bands at 50 k-points): 21 s on 4 vCPUs (AMD EPYC).", "r²SCAN+rVV10 single point with band energies, 4 runs (7 atoms, 200 k-points): from 12 s (bands at 105 k-points) to 26 s (bands at 320 k-points) on 16 vCPUs (AMD EPYC), summing to 81 s.", "BoltzTraP2, band interpolation and Boltzmann transport, 3 runs (7 atoms): from 3 s (2 bands, 50 irreducible k-points) to 5 s (3 bands, 252 irreducible k-points) on 4 vCPUs (AMD EPYC), summing to 12 s.", "Together these used 24 vCPU-minutes."]}}